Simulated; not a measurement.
{"formula": "ZrNiRh2", "space_group": "P4/mmm", "property": "plasma frequency and Fermi velocity", "method": {"name": "r²SCAN", "program": "The DFT code and BoltzTraP2 26.3.1", "known_error": "In our tests on 28 metals, its plasma frequencies missed the measured ones by 13% in the median and were mostly too high, most of all in the magnets Fe and FeSn, at 1.7 and 2.6 times the measured."}, "notes": ["BoltzTraP2 interpolated the bands from 320 irreducible k-points. The sums over the Fermi surface are at 300 K, without spin–orbit coupling. The plasma frequency is Drude's, unscreened. All electrons are taken to have one mean free path λ, which isn't calculated. Correlations that make electrons heavier are left out.", "These are the figures of the magnetic order that is given, and can change much with that order.", "The remaining notes are on the crystal's structure and ground state.", "r²SCAN can give a metal moments that are too large, or that the real one lacks, and can choose the wrong order."], "structure": {"cell": {"a": 3.93, "c": 3.761}, "sites": [["Zr", "1a", 0, 0, 0], ["Ni", "1c", 0.5, 0.5, 0], ["Rh", "2e", 0, 0.5, 0.5]], "relaxed_in": "r²SCAN", "starting_structure": "a calculated one from the Alexandria database"}, "values": {"plasma_frequency_eV": 4.98, "rms_fermi_velocity_1e5_m_per_s": 4.5, "resistivity_times_mean_free_path_1e-16_ohm_m2": 9.77, "lowest_plasma_frequency_eV": 4.73, "highest_plasma_frequency_eV": 5.1, "resistivity_times_mean_free_path_along_best_axis_1e-16_ohm_m2": 9.08, "resistivity_times_mean_free_path_along_worst_axis_1e-16_ohm_m2": 11.5, "spin_polarisation_of_current_percent": -19}, "ground_state": {"method": "r²SCAN", "program": "dft", "energy_above_hull_meV_per_atom": 0, "magnetic_order": "ferromagnetic"}, "notes_on_the_results": {"notes": ["The plasma frequency is 5.10 eV in the ab plane and 4.73 along c, with a root mean square of 4.98.", "The resistivity times λ is 9.08 × 10⁻¹⁶ Ω m² in the ab plane and 11.5 along c, with a harmonic mean of 9.77.", "The mean plasma frequency is 3.17 eV for the majority spin and 3.84 eV for the minority spin, which add in squares. In these sums the two spins have 0.30 and 0.38 states per eV and atom, with root-mean-square velocities of 4.34 and 4.62 × 10⁵ m/s. With one relaxation time, the current's spin polarisation is 19%, in favour of the minority spin."]}, "run_times": {"this_property": ["r²SCAN single point with band energies (4 atoms, 3,456 k-points, bands at 129 k-points, spin-polarised): 25 s on 4 vCPUs (AMD EPYC).", "r²SCAN single point with band energies, 2 runs (4 atoms, 3,456 k-points, bands at 320 k-points, spin-polarised): 12 to 13 s each on 16 vCPUs (AMD EPYC).", "BoltzTraP2, band interpolation and Boltzmann transport, 2 runs (4 atoms, 12 bands): 22 s (129 irreducible k-points) and 24 s (320 irreducible k-points) on 4 vCPUs (AMD EPYC).", "Together these used 11 vCPU-minutes."]}}